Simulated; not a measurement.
{"formula": "Sr4Mn3O10", "space_group": "Cmce", "property": "surface energy and band edges", "of": {"face": "(0 0 1)", "termination": "half a plane of O, with SrMnO2 at 1.27 Å beneath it as cut"}, "method": {"name": "r²SCAN+U (U = 1.7 eV on Mn) on a slab, with HSE06 for the band edges that are marked so", "program": "dft", "known_error": "Magnets with a gap are untested, and on ten faces of other crystals ionisation energies were on average 0.8 eV too low in r²SCAN and 0.4 eV off in HSE06, and up to 1.7 and 1.1 too low. No slab in those tests had a U."}, "notes": ["The slab was started in the crystal's magnetic order, and no other was tried at the face.", "The band edges are the crystal's own, and leave out the face's states in the gap.", "The moments are sizes, for each element's outermost atoms, however deep those lie. Each is within a sphere whose radius is about 0.4 of its atom's shortest bond, so a change in that bond at the face changes the value by that alone.", "The cut leaves half of one plane on each side, and a face that ends in a whole plane can have very different values.", "The cut breaks 23.5 Sr–O (2.67 to 2.92 Å) and 5.9 Mn–O (1.85 Å) bonds per nm², for the two new faces together.", "With a U, the d or f electrons at a face may have several states, and no other was sought.", "The slab is bare and stoichiometric. A learned potential (PET-OMat) chose its cut and starting positions, from which r²SCAN+U relaxed it, with its middle held. A reconstruction may have been missed.", "The remaining notes are on the crystal's structure and ground state.", "In our tests on oxides, the gap in r²SCAN with a U missed measured ones by 0.5 eV on average, and was about as often too wide as too narrow.", "r²SCAN+U can choose the wrong magnetic order, or give one to a crystal that really has none."], "caution": "The crystal's structure or ground state is in some doubt; see the notes after the results.", "values": {"surface_energy_J_per_m2": 1.0, "ionisation_energy_eV": 6.39, "electron_affinity_eV": 3.82, "ionisation_energy_hse06_eV": 7.19, "electron_affinity_hse06_eV": 3.41, "gap_at_face_eV": 1.6, "filled_surface_states_above_valence_top_eV": 0.69, "empty_surface_states_below_conduction_bottom_eV": 0.28, "tensile_surface_stress_averaged_over_directions_N_per_m": 0.4, "outer_atoms_move_out_from_slab_middle_A": {"O": -0.3}, "moment_within_spheres_of_topmost_atoms_μB": {"Mn": 2.35}, "their_moment_within_spheres_in_the_crystal_μB": {"Mn": 2.41}}, "structure": {"cell": {"a": 5.477, "b": 12.416, "c": 12.588}, "sites": [["Sr", "8f", 0, 0.0319, 0.358], ["Sr", "8f", 0, 0.2389, 0.1144], ["Mn", "4a", 0, 0, 0], ["Mn", "8f", 0, 0.1297, 0.8477], ["O", "8e", 0.25, 0.3825, 0.25], ["O", "8f", 0, 0.0364, 0.1461], ["O", "8f", 0, 0.2258, 0.3457], ["O", "16g", 0.2285, 0.1087, 0.9634]], "relaxed_in": "r²SCAN+U (U = 1.7 eV on Mn)", "starting_structure": "a measured one from the Crystallography Open Database", "slab": {"atoms": 68, "thickness_A": 25.2, "surface_cell": {"a": 5.48, "b": 6.79, "gamma": 66.2}}}, "ground_state": {"method": "r²SCAN+U", "program": "dft", "energy_above_hull_meV_per_atom": 4, "magnetic_order": "antiferromagnetic"}, "notes_on_the_results": {"notes": ["The remaining notes are on the crystal's structure and ground state.", "In rougher runs, whose k-points may differ, another magnetic order lies only 2.2 meV per Mn above the one that is given, and has a gap in r²SCAN+U that is about 0.5 eV narrower."]}, "run_times": {"this_property": ["The learned potential PET-OMat, first guess at the structure, which DFT may not use (34 atoms): 13 s on 4 vCPUs (AMD EPYC).", "The learned potential PET-OMat, screening and relaxations of candidate slabs, 5 runs: from 10 s (at most 96 atoms) to 10 min (at most 200 atoms, 10 faces) on 16 vCPUs, summing to 18 min.", "r²SCAN+U relaxation in a fixed cell, 6 runs (spin-polarised, cell with vacuum): from 46 s (34 atoms, 9 k-points, 7 steps) to 7.2 min (204 atoms, 4 k-points, 6 steps) on 16 vCPUs (AMD EPYC), summing to 17 min.", "r²SCAN+U single point, 14 runs (spin-polarised): from 13 s (34 atoms, 32 k-points) to 9.5 min (204 atoms, 4 k-points, cell with vacuum) on 16 vCPUs (AMD EPYC), summing to 35 min.", "r²SCAN+U single point (204 atoms, 25 k-points, spin-polarised, cell with vacuum): 20 min on 32 vCPUs (AMD EPYC).", "r²SCAN+U single point with band energies, 4 runs (spin-polarised): from 16 s (34 atoms, 24 k-points, bands at 1 k-point) to 9.9 min (204 atoms, 4 k-points, bands at 14 k-points, cell with vacuum) on 16 vCPUs (AMD EPYC), summing to 17 min.", "HSE06 single point with band energies (34 atoms, 24 k-points, bands at 1 k-point, spin-polarised): 1.9 min on 16 vCPUs (AMD EPYC).", "HSE06 single point, 3 runs (spin-polarised, cell with vacuum): from 1.7 min (34 atoms, 6 k-points) to 3.9 min (136 atoms, 1 k-point) on 16 vCPUs (AMD EPYC), summing to 9.4 min.", "Together these used 37 vCPU-hours.", "These runs were for 4 cuts of its faces together."]}}